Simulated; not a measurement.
{"film": "amorphous In–Ga oxide (In:Ga = 1:5)", "defect": "an oxygen vacancy", "method": "Plane-wave PAW DFT in VASP 6.6.1, with the potentials In_d, Ga_d_GW, Zn, O and H, at 450 eV, in a periodic amorphous cell of about 72 metal atoms, made self-consistent at the one k-point (¼, ¼, ¼). Each run begins with a rough one in PBEsol, which in a charged cell gives a BRMIX warning, as it starts from neutral atoms. Every run is a single point at a structure that r²SCAN relaxed in our DFT code, in a cell that a learned potential had quenched. A defect's structure is a minimum from a search about one site. It needn't be the lowest there, nor its charge the stable one. The cell has one defect for about 100 O, and a uniform background cancels any charge. Its O are matched to the perfect film's by the least movement, which also names any vacant site, and a distance from the defect is from the nearest of that site and its H. r²SCAN and LAK are meta-GGAs, and HSE06 is a screened hybrid. A quadrupole coupling, as NMR sees it, is C_Q = eQV_zz/h, where V_zz is the largest principal value in size of the electric field gradient at the nucleus, with the atoms at rest and no spin. η is that tensor's asymmetry, from 0 to 1, and near 1 the sign of C_Q means little. Q is 2.85783 for ²H, −25.58 for ¹⁷O, 772 for ¹¹⁵In, 107 for ⁷¹Ga and 122 for ⁶⁷Zn, in mb (Pyykkö, Mol. Phys. 116, 1328, 2018), the last good to 8%. The cores are frozen, so their polarisation is left out. The atoms described are any H, any hydroxyl's O, the nearest metal to any H on metal and, where electrons are trapped, the nearby metal or pair of metals whose spheres gain most s electrons in r²SCAN. Beside an H, those must also match the metals that hold the electrons in our DFT code. If that leaves no O or no metal, the most changed one is added, which is that within 4 Å whose 1s level the defect moves most, up or down. In, Ga and Zn count as bonded to O within 2.65, 2.35 and 2.5 Å, and to H within 2.45, 2.2 and 2.25, and H to O within 1.3.", "film's_making": "The film is modelled by 8 cubic, periodic and stoichiometric cells of 180 atoms, with no surface and no hydrogen of their own. A learned potential cooled each from a melt, at 10 K/ps from 1,900 to 700 K, at no pressure. r²SCAN relaxed the cells to zero pressure, though a cube keeps a shear stress of about 1 GPa, and aged them: it put a vacancy (neutral, and +2) or a proton at each O, or a hydride beside each metal atom, relaxed, undid that and relaxed again, and kept any form that was over 0.04 eV lower with no O–O or metal–metal bond. A wider search can still find lower ones. A sputtered or ALD film isn't made so, and its structure may differ.", "known_errors": "Against PySCF's r²SCAN with all electrons in 11 small molecules, the gradients at In, Ga and Zn were on average 10 to 12% too small with the usual potentials, and 2 to 4% with semicore ones, which free the next s and p shells. With either they were about 4% too small at O, and 3% too large at H. In four cells of amorphous InGaZnO₄, semicore potentials raised In's by 10%, Ga's by 9% and Zn's by 4%. No value here is corrected for that. In five defects' cells with the usual potentials, a cutoff of 600 eV or four k-points moved an element's in r²SCAN by under 1% on average. No larger cell was tried, and no second code has repeated a film.", "lab_check": "Against seven measured couplings of Zn, Ga and O in crystalline oxides and hydroxides, r²SCAN's median miss was 20%, which misses our bar of 15%, LAK's 20% and HSE06's 18%. r²SCAN's were 20 to 26% too small at three Ga, 43% at the one Zn, and up to 17% too large at three O. With semicore potentials, which we tried afterwards, its median miss was 18%. We found none at In or H, or in a film.", "series": "Quadrupole couplings: oxygen vacancies in amorphous In–Ga oxide (In:Ga = 1:5)", "cell": {"name": "cell 5, site 119", "atoms_with_no_defect": "In12 Ga60 O108", "side_Å": 12.96, "film's_density_g/cm³": 5.5}, "charge": "0", "metals_about_the_vacant_site_in_the_perfect_film": "InGa2", "atoms_within_4_Å_of_the_defect_or_described_below,_by_their_numbers_in_this_cell,_xyz_in_Å": "the vacant site: 0.00 0.00 0.00; Ga 69: 1.40 -0.02 0.46; Ga 51: -0.43 1.53 -0.69; In 6: -1.59 -0.88 1.23; O 137: -2.46 0.02 -0.49; O 113: 1.63 0.65 2.26; O 158: -0.04 -1.73 2.41; O 161: 2.51 -1.56 0.42; O 94: 2.87 0.75 -0.47; O 122: -1.57 2.53 0.55; O 107: -1.09 0.77 2.72; O 117: 0.87 0.15 -2.93; O 130: 0.91 2.73 -1.19; O 172: -1.45 2.22 -2.15; O 109: -2.23 -2.68 0.15; Ga 28: 0.37 -0.22 3.52; Ga 65: -0.48 -0.96 -3.44; Ga 61: -1.04 2.59 2.36; O 128: -1.16 -2.40 -2.51; In 11: -3.02 -1.78 -1.58; In 8: 2.62 1.94 -2.13", "nuclei": [{"nucleus": "¹⁷O of atom 137", "is": "the most changed O within 4 Å", "neighbours_(and_how_many_O_each_metal_has)": "Ga at 1.84 Å (4 O), In at 2.13 Å (5 O), In at 2.18 Å (6 O)", "from_the_defect_Å": 2.51, "in_the_perfect_film": "Ga at 1.81 Å (4 O), In at 2.15 Å (6 O), In at 2.15 Å (6 O)", "moved_from_there_Å": 0.14, "in_the_perfect_film_in_r²SCAN": {"C_Q_MHz": 3.85, "η": 0.97}, "C_Q_MHz": {"r²SCAN": 3.67, "LAK": 3.51, "HSE06": 3.87}, "η": {"r²SCAN": 0.9, "LAK": 0.91, "HSE06": 0.85}}, {"nucleus": "⁷¹Ga of atom 69", "is": "a metal with a share of the trapped electrons", "neighbours": "O at 1.90, 1.90 and 1.94 Å; nearest metal Ga at 2.66 Å", "from_the_defect_Å": 1.47, "in_the_perfect_film": "O at 1.83, 1.85, 1.87 and 1.88 Å; nearest metal Ga at 2.76 Å", "moved_from_there_Å": 0.45, "s_electrons_gained_in_r²SCAN": 0.09, "in_the_perfect_film_in_r²SCAN": {"C_Q_MHz": -16.2, "η": 0.77}, "C_Q_MHz": {"r²SCAN": -19.8, "LAK": -21.0, "HSE06": -20.6}, "η": {"r²SCAN": 0.59, "LAK": 0.56, "HSE06": 0.58}}, {"nucleus": "⁷¹Ga of atom 51", "is": "a metal with a share of the trapped electrons", "neighbours": "O at 1.87, 1.91 and 1.96 Å; nearest metal Ga at 2.66 Å", "from_the_defect_Å": 1.73, "in_the_perfect_film": "O at 1.84, 1.85, 1.87 and 1.92 Å; nearest metal In at 3.00 Å", "moved_from_there_Å": 0.15, "s_electrons_gained_in_r²SCAN": 0.06, "in_the_perfect_film_in_r²SCAN": {"C_Q_MHz": 20.1, "η": 0.66}, "C_Q_MHz": {"r²SCAN": 20.0, "LAK": 20.4, "HSE06": 20.7}, "η": {"r²SCAN": 0.42, "LAK": 0.5, "HSE06": 0.44}}], "other_atoms_within_4_Å": {"columns": "the atom (and its neighbours), its distance from the defect in Å, C_Q in MHz in the perfect film in r²SCAN, the same here in r²SCAN, LAK and HSE06, and η here in r²SCAN", "rows": ["In 6 (5 O, was 6 O) 2.19 185 -185 -183 -195 0.35", "O 113 (Ga3) 2.86 6.64 6.79 6.44 6.97 0.32", "O 158 (InGa2) 2.97 4.11 4.97 4.63 5.18 0.59", "O 161 (Ga3) 2.98 -4.57 4.50 -4.25 4.67 1.00", "O 94 (InGa2) 3.01 4.66 3.96 3.69 4.15 0.32", "O 122 (Ga3) 3.03 5.26 5.19 4.90 5.38 0.39", "O 107 (InGa2) 3.03 4.04 4.47 4.24 4.61 0.60", "O 117 (InGa2) 3.06 5.60 5.39 4.98 5.63 0.87", "O 130 (In2Ga) 3.12 -3.16 -3.20 -3.05 -3.21 0.70", "O 172 (InGa2) 3.41 4.13 4.28 4.08 4.43 0.87", "O 109 (In2Ga) 3.50 5.74 6.01 5.63 6.25 0.27", "Ga 28 (5 O) 3.55 16.4 15.6 15.9 16.0 0.51", "Ga 65 (4 O) 3.60 29.3 29.5 29.8 30.5 0.73", "Ga 61 (4 O) 3.65 -10.2 -9.1 -9.0 -9.4 0.86", "O 128 (InGa2) 3.66 6.22 6.07 5.66 6.31 0.38", "In 11 (6 O) 3.84 224 -245 -243 -258 0.94", "In 8 (6 O) 3.89 243 252 251 263 0.58"]}, "run_times": ["r²SCAN ground state, with core levels and field gradients, in VASP, 2 runs (179 to 180 atoms): 736 to 905 s each on 16 vCPUs (AMD EPYC).", "LAK ground state, with core levels and field gradients, in VASP (179 atoms): 795 s on 16 vCPUs (AMD EPYC).", "HSE06 ground state, with core levels and field gradients, in VASP (179 atoms): 3,999 s on 16 vCPUs (AMD EPYC)."]}